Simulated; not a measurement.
{"property": "core-level binding energies and their shifts (XPS)", "surface": "fluorinated wurtzite ZnO(10-10), with 11.9 F per nm²", "species": "Hacac (acetylacetone (enol)), adsorbed whole. 1 of its O is bonded to 1 Zn of the surface. Within the slab 1 Zn–O bond opened.", "structure_from": "r²SCAN+rVV10 in our DFT code relaxed it, after a search with a learned potential. It's the lowest structure found in which the adsorbate stays whole, but the search also met a lower product of a reaction. In that functional it lies at -1.31 eV from the clean slab and the free adsorbate.", "series": ["Core levels after adsorption of Hacac on fluorinated crystalline oxides, changing the oxide", "Core levels after adsorption of Hacac on wurtzite ZnO(10-10), changing how the surface is ended"], "slab": "The slab was cut from the bulk crystal, with 4 bilayers, of which the lowest 2 are held. Some of the top layer's O were each exchanged for two F, at places that were sought with the learned potential PET-MAD and ranked in r²SCAN+rVV10. That layer is an oxyfluoride, with about a quarter of the F below the surface. Its back has the same ending, which is held too. Here its cell has 32 F, 64 Zn, 50 O, 5 C and 8 H in all, on 1.34 nm², which makes 0.75 of the added species per nm². The clean face is metastable, as a rearranged form of a slab of 144 atoms lies about 1.6 eV lower in r²SCAN+rVV10.", "definition": "A binding energy is the energy that takes one electron out of that atom's core shell, with the other electrons relaxed and the nuclei held, as in the main line of an X-ray photoelectron spectrum (XPS). It counts from the clean face's vacuum level, with the substrate's own lines held where they are on the clean face, as spectra are aligned in practice. A measured spectrum counts from the sample's Fermi level, and so lies several eV lower, so it's the distances between the lines here, the substrate's included, that compare with one. A shift is this line less the other, so that a positive one is a higher binding energy. Its initial-state part is the change in the depth of the shell's Kohn–Sham level without a hole, and its final-state part is the rest, which is negative where the hole is better screened. Satellites, multiplets and vibrations are left out.", "method": "Plane-wave PAW DFT in VASP 6.6.1, in r²SCAN, HSE06 and PBEsol, all on that one structure, with a cutoff of 450 eV, real-space projectors, Gaussian smearing of 0.05 eV, the Γ point, and the Coulomb kernel cut off across the vacuum. The PAW files are F, Zn, O, C and H. Each energy is the difference of two self-consistent total energies, with and without the hole (ΔSCF). The hole is spherical and has no spin, and the rest of the core is frozen. The runs have no spin. The electron leaves the slab. Our own classical correction turns the thin slab, with a hole in every cell, into a thick solid with one hole. It treats the hole as a charge in a layered dielectric (after Komsa and Pasquarello, Phys. Rev. Lett. 110, 095505, 2013), whose permittivity is the slab's own answer to a field in r²SCAN. With a hole the bands' fillings are held, with few or no empty bands, so VASP's warnings of too few bands and of their order are expected. The energy is minimised until a step gains under 3 meV, or for at most 16 steps (twice, if those still gain over 30), in PBEsol from the ground state's orbitals, and then in each other functional from the last one's. That aims at the state which grows out of the ground state, though where the hole pulls an empty level down, electrons can drift into it. Charges are Bader's, from critic2, and count the hole's own. They're only a rough guide to a shift, since a hole makes its atom's basin swell, and the border between two atoms of one element moves easily. So a species' gain of Bader electrons overstates what the hole draws from the slab, most of all where its atom is bonded to the surface. A bond here is a distance within about 0.4 Å of the sum of two covalent radii.", "scale": "The calculation gives only differences, so each functional is made to match one measured line of each element, which no shift depends on: O 1s at 539.9 eV in H2O gas (as given by Ozaki et al., 2016); C 1s at 290.84 eV in CH4 gas (as given by Wang and Chong, 2025); Zn 2p3/2 at 1021.8 eV from the Fermi level in zinc (as given by the X-Ray Data Booklet), with HSE06 made to match r²SCAN on ZnMe2 gas instead. ", "known_errors": "Our lab check was on OH, water and small molecules on oxides, half of them on TiO₂. r²SCAN missed 14 measured shifts between two lines of one element in one sample by 0.30 eV on average, or 11% of their mean size (HSE06 by 0.31 eV and PBEsol by 0.29 eV), and by 1.1 at most, and had the right sign in 14 of the 14 of 0.2 eV or more. It missed 4 distances between lines of unlike elements by 0.34 eV on average, or 0.16% (HSE06 by 0.26 eV and PBEsol by 0.53 eV), and by 0.5 at most. That met our own marks. It had no case like this one, with such a species on this sort of substrate, so these values' errors may be larger. The scale of Zn is set in a metallic crystal, and carries over to other materials less well. On such scales r²SCAN's binding energies of gases were off from measurements by -0.1 to +0.1 eV for Sn, -1.2 to -0.3 eV for Ti, -1.1 to -0.3 eV for Cr, +0.3 to +0.4 eV for Fe and +0.2 to +0.9 eV for Co (at most 0.3%), and no other element was tested. A distance between such a line and another element's has that error too, and shifts between like compounds should be surer. On the molecules by which we chose the PAW files, r²SCAN's shifts differed on average from those of all-electron PySCF, whose whole core relaxes, by 0.03 eV for O (2%; 8 molecules; 0.05 eV in the final-state part alone), 0.05 eV for C (1%; 10 molecules; 0.03 eV in the final-state part alone) and 0.14 eV for Zn (6%; 3 molecules; 0.29 eV in the final-state part alone). In tests on a few insulators and semiconductors, a line moved by 0.03 eV on average and 0.16 at most with the holes twice as far apart, at the same coverage (21 holes, in PBEsol); by 0.03 eV on average and 0.10 at most with a thicker slab (9 holes, in PBEsol); by 0.01 eV on average and 0.08 at most with a finer k-mesh (15 holes, in PBEsol); by 0.03 eV on average and 0.13 at most with a cutoff of 600 eV and exact projectors (9 holes, in r²SCAN). Between our thin slabs of one compound, the distance of the substrate's own lines from each other varies by up to about 0.4 eV (0.7 in SrTiO₃). No shift of a surface species from a free molecule was checked against measurements, and such a one also has the error of the face's vacuum level. The lines are for this coverage, and include the field of the species in the other cells. In three PBEsol tests outside metals, a quarter of the coverage moved a line by 0.14 to 0.37 eV, or 14 to 27% of the species' change to the vacuum level. A line also depends on its structure: bonds 0.02 Å shorter moved one molecule's Hf 4f by 0.22 eV.", "substrate": {"about": "Its own lines are of a hole on one atom near the clean slab's middle, which is only 6 Å under its outermost atoms, moved by their initial-state shifts to the mean of that element's atoms there.", "binding_energy_eV": {"Zn 2p3/2": {"r²SCAN": 1027.9, "HSE06": 1028.14, "PBEsol": 1027.7}, "O 1s": {"r²SCAN": 537.17, "HSE06": 537.24, "PBEsol": 537.19}}, "standard_deviation_of_those_atoms'_levels_in_r²SCAN_eV": {"Zn": 0.08, "O": 0.09}, "electronic_permittivity_in_the_slab's_middle_in_r²SCAN": 4.3, "change_of_the_vacuum_level_from_the_clean_face's_in_r²SCAN_eV": -1.54}, "lines": [{"line": "O 1s", "atom": "O1", "which_is": "O in Hacac, bonded to C, and to Zn of the surface", "atoms_like_it_with_itself": 1, "bond_lengths_ang": {"C": [1.29], "surface Zn": [2.0]}, "hydrogen_bonds": ["accepted from O, 1.60 Å from the H"], "height_over_the_clean_face's_outermost_heavy_atom_ang": 1.2, "binding_energy_eV": {"r²SCAN": 538.84, "HSE06": 538.92, "PBEsol": 538.79}, "shifts": [{"from": "the substrate's own line", "eV": {"r²SCAN": 1.67, "HSE06": 1.67, "PBEsol": 1.6}, "initial-state_part_in_r²SCAN_eV": 0.52, "final-state_part_in_r²SCAN_eV": 1.15}, {"from": "free Hacac's O bonded to C", "eV": {"r²SCAN": 1.63, "HSE06": 1.73, "PBEsol": 1.47}, "initial-state_part_in_r²SCAN_eV": 2.74, "final-state_part_in_r²SCAN_eV": -1.11}], "in_r²SCAN": {"bader_charge_without_and_with_the_hole_e": [-1.21, -0.73], "species'_gain_of_bader_electrons_with_the_hole": 0.16, "correction_for_the_hole's_images_already_included_eV": 3.0}}, {"line": "C 1s", "atom": "C2", "which_is": "C in Hacac, bonded to O and 2 C", "atoms_like_it_with_itself": 2, "bond_lengths_ang": {"O": [1.29], "C": [1.4, 1.49]}, "height_over_the_clean_face's_outermost_heavy_atom_ang": 2.0, "doubt": "Its energy was slow to settle, probably as electrons drifted into a level that the hole pulls down. So every functional's value may include some or all of that transfer, and a measured line may be split, or lie higher. ", "binding_energy_eV": {"r²SCAN": 293.86, "HSE06": 294.27, "PBEsol": 293.67}, "shifts": [{"from": "free Hacac's C bonded to O and 2 C (the mean of 2 such atoms, at 292.87 eV in r²SCAN)", "eV": {"r²SCAN": 0.99, "HSE06": 1.23, "PBEsol": 0.81}, "initial-state_part_in_r²SCAN_eV": 2.28, "final-state_part_in_r²SCAN_eV": -1.29}], "in_r²SCAN": {"bader_charge_without_and_with_the_hole_e": [0.74, -0.37], "species'_gain_of_bader_electrons_with_the_hole": 0.23, "range_of_the_like_atoms'_initial-state_shifts_from_this_one_eV": [0.0, 0.06], "correction_for_the_hole's_images_already_included_eV": 3.0}}, {"line": "O 1s", "atom": "O3", "which_is": "O in Hacac, bonded to H and C", "atoms_like_it_with_itself": 1, "bond_lengths_ang": {"H": [1.01], "C": [1.32]}, "hydrogen_bonds": ["donated to O, 1.60 Å from the H"], "height_over_the_clean_face's_outermost_heavy_atom_ang": 0.4, "binding_energy_eV": {"r²SCAN": 540.09, "HSE06": 540.21, "PBEsol": 539.92}, "shifts": [{"from": "the substrate's own line", "eV": {"r²SCAN": 2.92, "HSE06": 2.96, "PBEsol": 2.73}, "initial-state_part_in_r²SCAN_eV": 1.42, "final-state_part_in_r²SCAN_eV": 1.5}, {"from": "free Hacac's O bonded to H and C", "eV": {"r²SCAN": 1.41, "HSE06": 1.54, "PBEsol": 1.2}, "initial-state_part_in_r²SCAN_eV": 2.58, "final-state_part_in_r²SCAN_eV": -1.17}], "in_r²SCAN": {"bader_charge_without_and_with_the_hole_e": [-1.24, -0.77], "species'_gain_of_bader_electrons_with_the_hole": 0.13, "correction_for_the_hole's_images_already_included_eV": 2.96}}, {"line": "C 1s", "atom": "C4", "which_is": "C in Hacac, bonded to 3 H and C", "atoms_like_it_with_itself": 2, "bond_lengths_ang": {"H": [1.09, 1.09, 1.1], "C": [1.47]}, "height_over_the_clean_face's_outermost_heavy_atom_ang": 1.4, "binding_energy_eV": {"r²SCAN": 291.5, "HSE06": 291.64, "PBEsol": 291.33}, "shifts": [{"from": "free Hacac's C bonded to 3 H and C (the one at 291.21 eV in r²SCAN, 1.49 Å from its heavy neighbour)", "eV": {"HSE06": 0.4, "PBEsol": 0.13}, "initial-state_part_in_r²SCAN_eV": 1.37, "final-state_part_in_r²SCAN_eV": -1.08}], "in_r²SCAN": {"bader_charge_without_and_with_the_hole_e": [0.0, -1.15], "species'_gain_of_bader_electrons_with_the_hole": 0.1, "range_of_the_like_atoms'_initial-state_shifts_from_this_one_eV": [0.0, 0.31], "correction_for_the_hole's_images_already_included_eV": 3.02}}, {"line": "C 1s", "atom": "C5", "which_is": "C in Hacac, bonded to H and 2 C", "atoms_like_it_with_itself": 1, "bond_lengths_ang": {"H": [1.08], "C": [1.38, 1.4]}, "height_over_the_clean_face's_outermost_heavy_atom_ang": 2.2, "binding_energy_eV": {"r²SCAN": 291.23, "HSE06": 291.38, "PBEsol": 291.16}, "shifts": [{"from": "free Hacac's C bonded to H and 2 C", "eV": {"r²SCAN": 1.09, "HSE06": 1.22, "PBEsol": 0.92}, "initial-state_part_in_r²SCAN_eV": 2.09, "final-state_part_in_r²SCAN_eV": -1.0}], "in_r²SCAN": {"bader_charge_without_and_with_the_hole_e": [0.19, -1.24], "species'_gain_of_bader_electrons_with_the_hole": 0.13, "correction_for_the_hole's_images_already_included_eV": 3.06}}, {"line": "Zn 2p3/2", "atom": "Zn6", "which_is": "surface Zn bonded to O and 2 F, and to O of the species", "atoms_like_it_with_itself": 1, "bond_lengths_ang": {"O": [1.88], "F": [1.91, 1.98], "species O": [2.0]}, "height_over_the_clean_face's_outermost_heavy_atom_ang": -0.3, "binding_energy_eV": {"r²SCAN": 1028.48, "HSE06": 1028.74, "PBEsol": 1028.27}, "shifts": [{"from": "the substrate's own line", "eV": {"r²SCAN": 0.58, "HSE06": 0.6, "PBEsol": 0.57}, "initial-state_part_in_r²SCAN_eV": -0.18, "final-state_part_in_r²SCAN_eV": 0.76}], "in_r²SCAN": {"bader_charge_without_and_with_the_hole_e": [1.41, 2.02], "correction_for_the_hole's_images_already_included_eV": 2.77}}, {"line": "O 1s", "atom": "O7", "which_is": "surface O bonded to 3 Zn", "atoms_like_it_with_itself": 1, "bond_lengths_ang": {"Zn": [1.87, 1.87, 1.91]}, "height_over_the_clean_face's_outermost_heavy_atom_ang": -2.7, "binding_energy_eV": {"r²SCAN": 536.56, "HSE06": 536.59, "PBEsol": 536.61}, "shifts": [{"from": "the substrate's own line", "eV": {"r²SCAN": -0.61, "HSE06": -0.66, "PBEsol": -0.59}, "initial-state_part_in_r²SCAN_eV": -0.86, "final-state_part_in_r²SCAN_eV": 0.25}], "in_r²SCAN": {"bader_charge_without_and_with_the_hole_e": [-1.25, -0.77], "correction_for_the_hole's_images_already_included_eV": 2.5}}], "agreement_of_the_functionals": {"shifts_whose_sign_they_agree_on": 9, "shifts_whose_sign_they_disagree_on": 0, "their_mean_span": "0.22 eV, or 18% of the shifts' mean size"}, "clean_face's_top_atoms'_binding_energies_in_r²SCAN_eV": ["Zn bonded to 2 O and 2 F, 1.2 Å deep: 1028.17", "O bonded to 3 Zn, 1.8 Å deep: 536.53", "Zn bonded to 3 F and O, 1.4 Å deep: 1028.73", "Zn bonded to 3 O and F, 2.6 Å deep: 1027.94", "O bonded to 4 Zn, 2.6 Å deep: 536.99"], "structure": {"about": "In Å, with z along the outward normal. The atoms with lines are numbered, and the rest of the species and the slab's nearest atoms follow.", "cell_ang": [[12.903, 0.0, 0.0], [0.0, 10.392, 0.0], [0.0, 0.0, 27.0]], "atoms": ["O1 0.00 0.00 0.00", "C2 -0.73 -0.62 0.86", "O3 -2.05 1.25 -0.73", "C4 -4.17 0.88 0.23", "C5 -2.07 -0.28 1.04", "Zn6 0.97 -0.98 -1.45", "O7 3.24 -2.57 -3.87", "C -0.11 -1.75 1.61", "C -2.72 0.60 0.20", "H 0.92 -1.51 1.87", "H -0.10 -2.62 0.95", "H -0.67 -2.01 2.50", "H -2.66 -0.81 1.78", "H -4.61 0.65 -0.75", "H -4.67 0.27 0.99", "H -4.33 1.94 0.42", "H -1.08 0.99 -0.64", "Zn 2.65 -4.35 -3.77", "Zn 4.17 -1.88 -2.40", "O 1.08 0.28 -2.84", "Zn 2.80 -1.87 -5.59", "F 2.71 -1.67 -1.10", "F -0.62 -2.15 -1.57", "O -5.33 0.05 -2.90", "F -3.57 3.57 -1.15", "F -0.36 3.06 -1.71", "Zn -2.16 3.19 -2.43", "F -3.71 -1.91 -1.23", "F -2.09 -0.08 -3.20", "F -6.65 -2.60 -4.10", "O 4.35 -2.48 -6.70", "F 4.41 -5.27 -3.08", "F 4.36 0.12 -3.01", "Zn -5.22 -1.83 -2.51", "O 2.73 -5.08 -5.65", "Zn -3.85 0.78 -3.80", "Zn -0.37 0.58 -3.94", "O 2.73 0.10 -5.64", "Zn -5.09 3.49 -2.38", "F -6.83 2.92 -1.69", "Zn 2.61 0.77 -3.81"]}, "run_times": ["the ground state of a slab in VASP, in PBEsol and then r²SCAN and then HSE06, with its answer to a field (159 atoms): 7,005 s on 16 vCPUs (AMD EPYC).", "a core hole of a slab in VASP, in PBEsol and then r²SCAN and then HSE06, 7 runs (159 atoms): 2,564 to 5,648 s each on 16 vCPUs (AMD EPYC, Intel Xeon)."]}